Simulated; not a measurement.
{"material": "Mo(110) on LiF(001) (rock salt structure)", "family": "metal films on oxides and halides", "design": {"metal": "Mo(110)", "substrate": "LiF(001)"}, "interface": "Mo(110) on LiF(001) (rock salt structure)", "metal_structure": "bcc", "model": "A clean film on a clean face, at 0 K. It is strained to a common cell with at least six of its atoms to a layer, and never to a smaller one or a multiple of that, even where the two lattices match, so it usually meets the face at many different sites. The work of adhesion is the work to part them, or twice the metal's surface energy if that is less. The contact angle follows from it by the Young–Dupré equation.", "method": "r²SCAN+rVV10 with PAW at 450 eV, in the DFT code. The learned potential PET-MAD searched for the face's reconstruction and the film's placing, and DFT relaxed the lowest that it found, with the ceramic's lower half held and the film's outer layers rigid. There is no dipole correction. Each material's crystal and surface energy, and an insulator's band edges, were calculated once beforehand, and aren't among this design's timed runs.", "check_against_measurements": {"summary": "The work of adhesion was compared with published wetting, mostly read at second hand (Harding 1970, Ogino 1973, Li 1992, Gladkikh 2015, and others). Nearly all is of liquid drops, whose works were divided by 0.78, the median ratio of the liquids' measured tensions to the calculated surface energies. On 46 pairs, changes were 0.73 J/m² off, against 0.84 for predicting none, but changes of substrate alone were no better than predicting none, and Fe, Co and Ni on silica came out about 1 J/m² too low. So the least change is supported only for a change of metal. A single contact angle, fitted to all pairs, does better, at 0.60. Pairs that reacted in the laboratory were left out, though some are allowed here, such as Ti on MgO. The angle was not scored, and the height and the barrier are unchecked. Three pairs that were found later, on Y₂O₃ and BaTiO₃, were missed by 0.4 to 0.6 J/m², and leave those figures nearly as they are. Only 16 of the listed crystals were compared, so the rest are unchecked, as are films of Sb, Bi and compounds.", "properties": {"work of adhesion": {"bar": "missed, with an error in a change of 0.73 J/m² where at most 0.45 was allowed, and 73% of signs right where 80% were needed", "least_change_taken_as_resolved": "0.8 J/m²"}}, "failed": {"a work of adhesion's change between two substrates": "an error in a change of 0.68 J/m², against a bar of 0.45 and 0.60 for predicting no change"}}, "work_of_adhesion_J_per_m2": 0.36, "work_to_part_J_per_m2": 0.36, "work_to_part_before_sides_relax_J_per_m2": 0.5, "work_to_part_by_PET_MAD_J_per_m2": 0.16, "given_back_as_sides_relax_J_per_m2": {"film": 0.05, "ceramic": 0.09}, "contact_angle_degrees": 153, "metal_surface_energy_J_per_m2": 3.37, "ceramic_surface_energy_mean_of_both_faces_J_per_m2": 0.54, "first_layer_above_highest_ceramic_atom_angstrom": 2.67, "first_layer_to_nearest_ceramic_atom": {"Mo–F": {"least_angstrom": 2.54, "mean_angstrom": 3.21, "film_atoms": 9, "film_atoms_near_the_least": 2, "near_means_within_angstrom": 0.35}, "Mo–Li": {"least_angstrom": 3.17, "mean_angstrom": 3.28, "film_atoms": 9, "film_atoms_near_the_least": 9, "near_means_within_angstrom": 0.35}}, "in_the_top_angstrom_of_a_cell_of_the_bare_face": "1 F and 1 Li", "area_angstrom2": 63.1, "film_principal_strains": [0.032, -0.027], "angle_as_laid_between_film_shortest_in_plane_bond_and_face_shortest_repeat_degrees": 26.6, "k_mesh": [3, 3, 1], "electron_barrier_with_HSE06_edges_eV": 5.81, "ceramic_HSE06_gap_on_its_mesh_eV": 11.8, "barrier_range_over_the_middle_atoms_eV": 0.31, "barrier_definition": "The bulk's HSE06 conduction edge, lined up on the electrostatic potential at the slab's middle atoms, less the slab's r²SCAN+rVV10 Fermi level. The range is the span of those atoms' line-ups. That span is between single sites of a thin, relaxed slab, and isn't the mean's error. In 173 test designs the innermost atoms alone moved the mean by at most about 0.25 eV.", "bulk_HSE06_and_r2SCAN_edges_seconds_on_16_CPUs": 9, "structure_relaxed_by_PET_MAD": {"cell_angstrom": [[5.619, 5.619, 0.0], [-5.619, 5.619, 0.0], [0.0, 0.0, 28.623]], "elements": ["F", "F", "F", "F", "F", "F", "F", "F", "Li", "Li", "Li", "Li", "Li", "Li", "Li", "Li", "F", "F", "F", "F", "F", "F", "F", "F", "Li", "Li", "Li", "Li", "Li", "Li", "Li", "Li", "F", "F", "F", "F", "F", "F", "F", "F", "Li", "Li", "Li", "Li", "Li", "Li", "Li", "Li", "F", "F", "F", "F", "F", "F", "F", "F", "Li", "Li", "Li", "Li", "Li", "Li", "Li", "Li", "F", "F", "F", "F", "F", "F", "F", "F", "Li", "Li", "Li", "Li", "Li", "Li", "Li", "Li", "Mo", "Mo", "Mo", "Mo", "Mo", "Mo", "Mo", "Mo", "Mo", "Mo", "Mo", "Mo", "Mo", "Mo", "Mo", "Mo", "Mo", "Mo", "Mo", "Mo", "Mo", "Mo", "Mo", "Mo", "Mo", "Mo", "Mo", "Mo", "Mo", "Mo", "Mo", "Mo", "Mo", "Mo", "Mo", "Mo"], "positions_angstrom": [[-1.405, 4.216, 5.5], [-1.405, 7.026, 5.5], [1.404, 1.407, 5.5], [1.404, 4.216, 5.5], [1.404, 7.026, 5.5], [-4.215, 4.216, 5.5], [4.214, 4.216, 5.5], [-1.405, 1.407, 5.5], [-2.809, 2.812, 5.559], [-2.809, 5.622, 5.559], [0.0, 0.003, 5.559], [0.0, 2.812, 5.559], [0.0, 5.622, 5.559], [0.0, 8.431, 5.559], [2.81, 2.812, 5.559], [2.81, 5.622, 5.559], [-2.809, 2.812, 7.512], [-2.809, 5.621, 7.512], [0.0, 0.002, 7.512], [0.0, 2.812, 7.512], [0.0, 5.621, 7.512], [0.0, 8.43, 7.512], [2.81, 2.812, 7.512], [2.81, 5.621, 7.512], [-1.404, 4.216, 7.5], [-1.404, 7.026, 7.5], [1.405, 1.407, 7.5], [1.405, 4.216, 7.5], [1.405, 7.026, 7.5], [-4.214, 4.216, 7.5], [4.215, 4.216, 7.5], [-1.404, 1.407, 7.5], [-1.405, 4.214, 9.497], [-1.405, 7.024, 9.497], [1.405, 1.405, 9.497], [1.405, 4.214, 9.497], [1.405, 7.024, 9.497], [-4.214, 4.214, 9.497], [4.214, 4.214, 9.497], [-1.405, 1.405, 9.497], [-2.81, 2.81, 9.497], [-2.81, 5.619, 9.497], [0.0, 0.0, 9.497], [0.0, 2.81, 9.497], [-0.0, 5.619, 9.497], [0.0, 8.428, 9.497], [2.81, 2.81, 9.497], [2.81, 5.619, 9.497], [2.842, 8.415, 11.563], [-2.842, 5.638, 11.564], [5.627, 5.681, 11.602], [-0.006, 2.749, 11.602], [-0.006, 5.608, 11.521], [0.012, 8.442, 11.516], [2.776, 2.782, 11.543], [2.842, 5.648, 11.546], [-1.407, 4.221, 11.491], [-1.397, 7.028, 11.477], [-4.206, 7.027, 11.372], [1.405, 4.223, 11.492], [1.404, 7.019, 11.48], [1.396, 9.841, 11.487], [-1.416, 9.829, 11.484], [4.209, 7.019, 11.38], [-1.417, 4.205, 13.523], [-1.377, 7.03, 13.482], [-4.102, 7.1, 14.021], [1.389, 4.227, 13.468], [1.43, 7.026, 13.497], [1.379, 9.856, 13.523], [-1.427, 9.824, 13.446], [4.27, 6.952, 14.008], [2.766, 8.475, 13.49], [-2.788, 5.616, 13.508], [5.566, 5.536, 13.544], [0.024, 2.86, 13.527], [-0.02, 5.625, 13.482], [0.013, 8.42, 13.458], [2.87, 2.833, 13.505], [2.761, 5.589, 13.517], [5.523, 9.094, 16.602], [4.243, 6.6, 16.307], [8.658, 9.764, 16.565], [3.638, 11.003, 16.568], [2.33, 8.445, 16.608], [6.769, 11.609, 16.527], [7.33, 7.189, 16.296], [0.503, 10.408, 16.556], [4.807, 13.432, 16.549], [7.051, 9.377, 18.638], [5.796, 6.91, 18.646], [4.55, 4.448, 18.644], [5.184, 11.286, 18.678], [3.925, 8.757, 18.641], [2.677, 6.285, 18.669], [3.301, 13.164, 18.656], [2.062, 10.702, 18.649], [0.801, 8.175, 18.661], [5.487, 9.103, 20.901], [4.238, 6.606, 20.901], [8.608, 9.728, 20.901], [3.614, 10.976, 20.901], [2.365, 8.479, 20.901], [6.735, 11.6, 20.901], [7.36, 7.23, 20.901], [0.492, 10.352, 20.901], [4.862, 13.474, 20.901], [7.048, 9.415, 23.123], [5.799, 6.918, 23.123], [4.55, 4.421, 23.123], [5.175, 11.288, 23.123], [3.926, 8.791, 23.123], [2.677, 6.294, 23.123], [3.302, 13.161, 23.123], [2.053, 10.664, 23.123], [0.804, 8.167, 23.123]]}, "structure_relaxed_by_DFT": {"cell_angstrom": [[5.619, 5.619, 0.0], [-5.619, 5.619, 0.0], [0.0, 0.0, 28.623]], "elements": ["F", "F", "F", "F", "F", "F", "F", "F", "Li", "Li", "Li", "Li", "Li", "Li", "Li", "Li", "F", "F", "F", "F", "F", "F", "F", "F", "Li", "Li", "Li", "Li", "Li", "Li", "Li", "Li", "F", "F", "F", "F", "F", "F", "F", "F", "Li", "Li", "Li", "Li", "Li", "Li", "Li", "Li", "F", "F", "F", "F", "F", "F", "F", "F", "Li", "Li", "Li", "Li", "Li", "Li", "Li", "Li", "F", "F", "F", "F", "F", "F", "F", "F", "Li", "Li", "Li", "Li", "Li", "Li", "Li", "Li", "Mo", "Mo", "Mo", "Mo", "Mo", "Mo", "Mo", "Mo", "Mo", "Mo", "Mo", "Mo", "Mo", "Mo", "Mo", "Mo", "Mo", "Mo", "Mo", "Mo", "Mo", "Mo", "Mo", "Mo", "Mo", "Mo", "Mo", "Mo", "Mo", "Mo", "Mo", "Mo", "Mo", "Mo", "Mo", "Mo"], "positions_angstrom": [[-1.405, 4.216, 5.5], [-1.405, 7.026, 5.5], [1.404, 1.407, 5.5], [1.404, 4.216, 5.5], [1.404, 7.026, 5.5], [-4.215, 4.216, 5.5], [4.214, 4.216, 5.5], [-1.405, 1.407, 5.5], [-2.809, 2.812, 5.559], [-2.809, 5.622, 5.559], [0.0, 0.003, 5.559], [0.0, 2.812, 5.559], [0.0, 5.622, 5.559], [0.0, 8.431, 5.559], [2.81, 2.812, 5.559], [2.81, 5.622, 5.559], [-2.809, 2.812, 7.512], [-2.809, 5.621, 7.512], [0.0, 0.002, 7.512], [0.0, 2.812, 7.512], [0.0, 5.621, 7.512], [0.0, 8.43, 7.512], [2.81, 2.812, 7.512], [2.81, 5.621, 7.512], [-1.404, 4.216, 7.5], [-1.404, 7.026, 7.5], [1.405, 1.407, 7.5], [1.405, 4.216, 7.5], [1.405, 7.026, 7.5], [-4.214, 4.216, 7.5], [4.215, 4.216, 7.5], [-1.404, 1.407, 7.5], [-1.405, 4.214, 9.497], [-1.405, 7.024, 9.497], [1.405, 1.405, 9.497], [1.405, 4.214, 9.497], [1.405, 7.024, 9.497], [-4.214, 4.214, 9.497], [4.214, 4.214, 9.497], [-1.405, 1.405, 9.497], [-2.81, 2.81, 9.497], [-2.81, 5.619, 9.497], [0.0, 0.0, 9.497], [0.0, 2.81, 9.497], [0.0, 5.619, 9.497], [0.0, 8.428, 9.497], [2.81, 2.81, 9.497], [2.81, 5.619, 9.497], [2.843, 8.408, 11.497], [-2.831, 5.638, 11.498], [5.632, 5.667, 11.532], [0.005, 2.756, 11.534], [0.0, 5.608, 11.461], [0.012, 8.436, 11.46], [2.79, 2.786, 11.487], [2.839, 5.636, 11.485], [-1.395, 4.214, 11.501], [-1.393, 7.027, 11.489], [-4.202, 7.028, 11.423], [1.414, 4.215, 11.5], [1.408, 7.013, 11.489], [1.407, 9.833, 11.502], [-1.405, 9.829, 11.495], [4.218, 7.012, 11.439], [-1.4, 4.206, 13.434], [-1.375, 7.03, 13.433], [-4.142, 7.058, 13.866], [1.41, 4.212, 13.413], [1.418, 7.009, 13.436], [1.407, 9.84, 13.431], [-1.403, 9.826, 13.41], [4.226, 6.98, 13.806], [2.825, 8.427, 13.457], [-2.796, 5.609, 13.468], [5.608, 5.582, 13.524], [0.028, 2.826, 13.521], [-0.01, 5.614, 13.442], [0.032, 8.428, 13.43], [2.861, 2.822, 13.49], [2.79, 5.597, 13.492], [5.459, 9.133, 16.605], [4.196, 6.634, 16.412], [8.573, 9.759, 16.572], [3.577, 10.995, 16.588], [2.309, 8.501, 16.607], [6.702, 11.635, 16.546], [7.289, 7.237, 16.393], [0.433, 10.377, 16.585], [4.8, 13.476, 16.553], [7.004, 9.423, 18.67], [5.751, 6.938, 18.664], [4.504, 4.457, 18.67], [5.138, 11.32, 18.694], [3.874, 8.791, 18.687], [2.638, 6.321, 18.679], [3.247, 13.174, 18.673], [2.013, 10.711, 18.684], [0.747, 8.178, 18.69], [5.443, 9.124, 20.911], [4.194, 6.627, 20.911], [8.564, 9.749, 20.911], [3.57, 10.998, 20.911], [2.321, 8.5, 20.911], [6.691, 11.622, 20.911], [7.316, 7.252, 20.911], [0.448, 10.373, 20.911], [4.818, 13.495, 20.911], [7.004, 9.437, 23.134], [5.755, 6.939, 23.134], [4.506, 4.442, 23.134], [5.13, 11.31, 23.134], [3.882, 8.812, 23.134], [2.633, 6.315, 23.134], [3.258, 13.183, 23.134], [2.009, 10.685, 23.134], [0.76, 8.188, 23.134]]}, "notes_on_the_results": {"warnings": ["The ceramic's top, from which the height is taken, is at its highest F, and 0.38 Å above the bare face's. Of the atoms in its outer 1 Å, 2 of 8 F have risen by 0.32 to 0.38 Å. The rest have kept their heights within 0.1 Å."]}, "run_times": ["search of a film's placings with PET-MAD (116 atoms): 87 s on 16 vCPUs (AMD EPYC).", "r²SCAN+rVV10 relaxation of a slab, 5 runs (36 to 116 atoms): 21 to 326 s each on 16 vCPUs (AMD EPYC).", "r²SCAN+rVV10 levels of a slab (116 atoms): 41 s on 16 vCPUs (AMD EPYC)."]}